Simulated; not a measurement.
{"formula": "Cr3TaS8", "space_group": "R-3m", "property": "magnetic moments under pressure", "method": {"name": "r²SCAN, from cells of slightly less and more volume with the shape and atoms relaxed, at 0 K", "program": "dft", "known_error": "In our tests of r²SCAN on three strongly magnetic metals, the net moment's fall with pressure was within 12% of the measured one in two of them, but three times too small in YFe₂, and in 29 crystals whose d ln m/d ln V was 1 or more, another meta-GGA found no magnetic order in half, and typically differed by a factor of two in the rest."}, "notes": ["The values leave out spin–orbit coupling.", "The remaining notes are on the crystal's structure and ground state.", "Without a U, r²SCAN can turn an insulating sulfide or selenide with moments into a metal, as r²SCAN did GaV₄S₈ in our tests, though most such metals had no gap in HSE06 either.", "r²SCAN can give a metal moments that are too large, or that the real one lacks, and can choose the wrong order."], "structure": {"cell": {"a": 6.918, "c": 16.445}, "sites": [["Cr", "9d", 0.5, 0, 0.5], ["Ta", "3a", 0, 0, 0], ["S", "6c", 0, 0, 0.2448], ["S", "18h", 0.1679, 0.8321, 0.5807]], "relaxed_in": "r²SCAN", "starting_structure": "a calculated one from the Materials Project"}, "values": {"log_moment_slope_with_log_volume": 0.6, "hydrostatic_bulk_modulus_GPa": 51.0}, "ground_state": {"method": "r²SCAN", "program": "dft", "energy_above_hull_meV_per_atom": 87, "magnetic_order": "ferromagnetic"}, "notes_on_the_results": {"notes": ["With 2% less and more volume (steps of 0.02 in ln V), and the shape and atoms relaxed, in the same magnetic order, the pressure changes by +1.07 and −0.97 GPa, which is a bulk modulus of 51.0 GPa. Each 1% of volume changes a by 0.34% and c by 0.31%.", "The integral of the spin density's size, which is 0.86 μB per atom, changes by −1.18% when squeezed and by +1.22% when stretched, so d ln m/d ln V is 0.60. The net moment changes by +0.006 and −0.007 μB per formula unit."]}, "run_times": {"this_property": ["r²SCAN relaxation in a fixed cell, 5 runs (12 atoms, 432 k-points, spin-polarised): from 13 s to 21 s (both of those: 3 steps) on 16 vCPUs (AMD EPYC), summing to 81 s."]}}